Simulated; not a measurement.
{"formula": "Na2LiMnBr6", "space_group": "P1", "property": "band gap", "method": {"name": "HSE06, without phonons or spin–orbit coupling", "program": "dft", "known_error": "We have no test on such magnets, and in our tests on 44 magnetic insulators of 3d metals HSE06 missed the measured gap by 0.7 eV on average."}, "notes": ["The least direct gap is taken within one spin.", "HSE06 can hold up moments and open a false gap in a compound that is really a metal, as many with one d electron or a mixed valence are.", "Coordinates of k are in the reciprocal axes of the conventional cell.", "The remaining notes are on the crystal's structure and ground state.", "r²SCAN+U+rVV10 can choose the wrong magnetic order, or give one to a crystal that really has none."], "values": {"band_gap_eV": 1.04, "gap_type": "indirect", "valence_top_at": "Γ", "conduction_bottom_at": "zone-boundary point k = (0.5, 0, 0)", "least_direct_gap_eV": 1.14, "least_direct_gap_at": "zone-boundary point k = (0.5, 0, 0)", "sizes_of_the_largest_moments_within_atomic_spheres_μB": {"Mn": 4.01}}, "structure": {"cell": {"a": 6.911, "b": 7.149, "c": 7.06, "alpha": 63.92, "beta": 62.19, "gamma": 62.54}, "sites": [["Na", "1a", 0, 0, 0], ["Na", "1a", 0.476, 0.5328, 0.4713], ["Li", "1a", 0.2545, 0.1595, 0.2766], ["Mn", "1a", 0.7881, 0.6114, 0.7915], ["Br", "1a", 0.0436, 0.8679, 0.4263], ["Br", "1a", 0.1475, 0.3756, 0.9005], ["Br", "1a", 0.4418, 0.8416, 0.6712], ["Br", "1a", 0.553, 0.337, 0.1598], ["Br", "1a", 0.6659, 0.8455, 0.0301], ["Br", "1a", 0.8981, 0.3546, 0.575]], "relaxed_in": "r²SCAN+U+rVV10 (U = 1.7 eV on Mn)", "starting_structure": "a calculated one from the Alexandria database"}, "ground_state": {"method": "r²SCAN+U+rVV10", "program": "dft", "energy_above_hull_meV_per_atom": 70, "band_gap_eV": 0.35, "magnetic_order": "ferromagnetic"}, "notes_on_the_results": {"notes": ["Both edges belong to the majority spin."]}, "run_times": {"this_property": ["HSE06 single point with band energies (10 atoms, 3×3×3 k-mesh, bands at 10 k-points, spin-polarised): 60 s on 16 vCPUs (Intel Xeon)."]}}